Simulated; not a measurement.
{"material": "amorphous Ge₂₅In₁₃Se₆₂", "family": "selector and phase-change alloys", "design": {"base": "Se", "second": "Ge", "second_percent": 25, "third": "In", "third_percent": 13, "fourth": null, "fourth_percent": 0}, "nominal_atomic_percent": {"Ge": 25.0, "In": 13.0, "Se": 62.0}, "method": "A learned potential (a NEP) cooled 6 melts of about 100 atoms (starting temperature 1200 K) at 0.7 K/ps, under 0.3 GPa, and another, PET-MAD, annealed them. r²SCAN+rVV10 then relaxed each glass's atoms and volume at 0 K. The melts were cooled under a load, which was chosen to bring six trial glasses near their measured densities. So fast a quench leaves more disorder than a real glass has, and the composition may really crystallise or unmix. VASP then calculated the cells in r²SCAN+rVV10 at one k-point, without spin. A cell counts as relaxed if no force is over 0.15 eV/Å. A learned potential proposes how the ions follow a strain or a field, and directions in which it slides are pinned. That can leave one cell's modulus a fifth too high. The moduli are Voigt's averages, an upper bound. Neighbours are counted within 0.4 Å of the sum of their covalent radii but not across four-membered rings, and their means are over the atoms. The mean bond length averages each kind of bond's median. The formation energy is from the elements' crystals and molecules, whose runs had their own cutoff and k-meshes, with no correction. The electrons' responses are plain r²SCAN's. The spectrum is of independent electrons on a finer mesh, with the empty bands raised by HSE06's shift. Tauc's line is fitted where α is 100,000 to 400,000 per cm. The index is at 1550 nm, from that spectrum alone. The index leaves out the defects' absorption, below the Tauc gap or under 0.25 eV in r²SCAN. A nearly gapless cell's index can be a fifth from the others'.", "check_against_measurements": {"summary": "Against measurements on chalcogenide films and glasses, this method's mean error, and its root-mean-square error in a change, were: density 3% low and 4% (32 cases, and 1 with no value); Young's modulus 14% low and 20% (32 cases); index 7% high and 11% (18 cases); dielectric constant κ 4% high and 24% (8 cases, and 2 with no value); Tauc gap 22% low and 29% (27 cases). Over amorphous materials of all sorts, they were 1% high and 2% for 50 bond lengths, and 1% high and 13% for 53 coordination numbers. Between like materials the Tauc gap did no better than predicting no change. There were too few cases to judge dielectric constant κ. No formation energy or thermal conductivity was compared.", "properties": {"density": {"bar": "met", "least_change_taken_as_resolved": "10%"}, "Young's modulus": {"bar": "missed, with an error in a change of 20%, against a bar of 13% and 44% for predicting no change", "least_change_taken_as_resolved": "22%"}, "refractive index": {"bar": "missed, with an error in a change of 11%, against a bar of 3.5% and 22% for predicting no change", "least_change_taken_as_resolved": "13%"}, "mean bond length": {"bar": "missed, with an error in a change of 2.7% among films, against a bar of 2% and 22% for predicting no change", "least_change_taken_as_resolved": "4%"}, "mean coordination number": {"bar": "missed, with an error in a change of 13% (15% among films), against a bar of 10% and 69% for predicting no change", "least_change_taken_as_resolved": "17%"}}, "failed": {"Tauc gap, between like materials": "an error in a change of 29%, against a bar of 9% and 24% for predicting no change"}}, "remarks": ["Tauc's line is fitted to the cells' mean r²SCAN spectrum of independent electrons, raised by that much, where α is 100,000 to 400,000 cm⁻¹."], "density_g_per_cm3": {"mean": 4.772, "standard_error": 0.032, "cells": 6}, "youngs_modulus_gpa": {"mean": 24.718, "standard_error": 1.12, "cells": 6}, "refractive_index": {"mean": 2.735, "standard_error": 0.025, "cells": 4}, "static_dielectric_constant": {"mean": 14.044, "standard_error": 0.679, "cells": 4}, "tauc_gap_ev": {"mean": 1.365, "standard_error": 0.045, "cells": 4}, "mean_coordination": {"mean": 3.012, "standard_error": 0.025, "cells": 6}, "mean_bond_length_angstrom": {"mean": 2.513, "standard_error": 0.005, "cells": 6}, "formation_energy_ev_per_atom": {"mean": -0.32, "standard_error": 0.002, "cells": 6}, "reuss_lower_bound_on_youngs_modulus_gpa": 22.612, "neighbours": {"Ge": {"Ge": {"number": 0.067, "median_distance_angstrom": 2.628}, "Se": {"number": 3.611, "median_distance_angstrom": 2.391}}, "In": {"Se": {"number": 4.526, "median_distance_angstrom": 2.696}}, "Se": {"Ge": {"number": 1.454, "median_distance_angstrom": 2.391}, "In": {"number": 0.954, "median_distance_angstrom": 2.696}}}, "spectrum": {"note": "Near and below the gap it includes the defect states that so fast a quench leaves.", "photon_energy_ev": [0.4, 0.9, 1.4, 1.9, 2.4, 2.9, 3.4, 3.9, 4.4], "epsilon_2": [0.0, 0.0, 0.1, 1.342, 3.294, 4.905, 6.128, 7.276, 8.643]}, "notes_on_the_results": {"remarks": ["HSE06's highest filled and lowest empty levels at Γ, which may be a defect's, lie 1.53, 1.32, 1.50, 1.50 eV apart in the cells. It puts the six levels on each side of the gap 0.48 eV further apart, on average, than r²SCAN does.", "The cells' own indices are 2.808, 2.707, 2.723, 2.700, and those cells' mean density is 4.802 g/cm³."]}, "run_times": ["melt and quench on a learned NEP in LAMMPS, and an anneal on PET-MAD-S 1.6, 6 runs (96 to 102 atoms): 1,368 to 1,522 s each on 4 vCPUs (AMD EPYC).", "r²SCAN+rVV10 relaxation in VASP, 6 runs (96 to 102 atoms): 329 to 2,188 s each on 16 vCPUs (AMD EPYC, Intel Xeon).", "r²SCAN response to a field in VASP, 4 runs (96 to 102 atoms): 944 to 1,991 s each on 16 vCPUs (AMD EPYC, Intel Xeon).", "r²SCAN+rVV10 force constants in VASP, 4 runs (96 to 102 atoms): 372 to 718 s each on 16 vCPUs (AMD EPYC, Intel Xeon).", "r²SCAN+rVV10 elastic constants in VASP, 6 runs (96 to 102 atoms): 702 to 1,412 s each on 16 vCPUs (AMD EPYC, Intel Xeon).", "HSE06 levels in VASP, 4 runs (96 to 102 atoms): 135 to 265 s each on 16 vCPUs (AMD EPYC, Intel Xeon).", "r²SCAN optical spectrum in VASP, 4 runs (96 to 102 atoms): 388 to 986 s each on 16 vCPUs (AMD EPYC, Intel Xeon)."]}